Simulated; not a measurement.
{"formula": "BaAl4Se7", "space_group": "Pc", "property": "relaxed structure and ground state", "method": {"name": "vdW-DF-cx", "program": "VASP 6.6.1", "in_general": "The crystal is relaxed with density functional theory in VASP, a plane-wave PAW code, using vdW-DF-cx, a nonlocal van der Waals functional, with spin. DFT starts from a learned potential's guess (PET-MAD or PET-OMat) where that lies near the starting structure, and from the starting structure too where the guess goes far. A few collinear magnetic orders are tried wherever a moment survives, and the relaxation keeps the starting symmetry unless such an order lowers it. All this is at 0 K, for perfectly ordered crystals, without zero-point energy, spin–orbit coupling or a Hubbard U. VASP gives the energies, forces and stresses, and our own optimiser moves the atoms and the cell, with the stress corrected for the finite cutoff."}, "structure": {"cell": {"a": 7.639, "b": 6.506, "c": 14.642, "beta": 121.25}, "sites": [["Ba", "2a", 0, 0.1529, 0], ["Al", "2a", 0.0741, 0.3414, 0.3209], ["Al", "2a", 0.3294, 0.1364, 0.8217], ["Al", "2a", 0.5601, 0.3329, 0.3063], ["Al", "2a", 0.5672, 0.4914, 0.0454], ["Se", "2a", -0.0023, -0.0065, 0.2686], ["Se", "2a", 0.2408, 0.3912, 0.507], ["Se", "2a", 0.238, 0.4834, 0.7384], ["Se", "2a", 0.4663, 0.0081, 0.2217], ["Se", "2a", 0.5663, 0.135, 0.0088], ["Se", "2a", 0.7501, 0.4702, 0.7433], ["Se", "2a", 0.7861, 0.3457, 0.4945]], "relaxed_in": "vdW-DF-cx", "starting_structure": "a measured one from the Crystallography Open Database", "before_relaxation": {"space_group": "Pc", "cell": {"a": 7.556, "b": 6.452, "c": 14.574, "beta": 121.23}, "sites": [["Ba", "2a", 0, 0.1407, 0], ["Al", "2a", 0.0733, 0.3463, 0.3164], ["Al", "2a", 0.3305, 0.1349, 0.8208], ["Al", "2a", 0.5577, 0.3379, 0.304], ["Al", "2a", 0.5623, 0.4901, 0.0431], ["Se", "2a", 0.0007, 0.0005, 0.2641], ["Se", "2a", 0.236, 0.3924, 0.5004], ["Se", "2a", 0.2373, 0.4784, 0.7371], ["Se", "2a", 0.472, 0.0114, 0.2268], ["Se", "2a", 0.5533, 0.1367, 0.0043], ["Se", "2a", 0.7458, 0.474, 0.7389], ["Se", "2a", 0.775, 0.353, 0.4914]]}}, "values": {"volume_Å3_per_atom": 25.92, "density_g_per_cm3": 4.26, "formation_energy_eV_per_atom": -1.103, "band_gap_eV": 2.45, "least_direct_gap_eV": 2.45, "magnetic_order": "none"}, "measured": ["Measured at 93 K: a = 7.556 Å, b = 6.452 Å, c = 14.574 Å and β = 121.23° (Mei et al., Dalton Transactions, 2011; COD 7015593). The relaxed volume is 2.4% larger. In the measured cell, the relaxed fractional coordinates put every atom within 0.10 Å of its measured place."], "notes_on_the_results": {"notes": ["Relaxed BaAl₄Se₇: space group Pc, 24 atoms in the primitive cell, 25.92 Å³ per atom, 4.26 g/cm³", "Neighbours: Ba has 11 Se at 3.38 to 4.13 Å [1 more Se at 4.26 Å]. Al1, Al2, Al3 and Al4 have 4 Se at 2.36 to 2.49 Å [AlSe₄ tetrahedron, angles 97 to 127°]. Se1, Se2 and Se4 have 2 Al at 2.36 to 2.39 Å (98 to 101° apart) and 2 Ba (1 at 3.46 to 3.51 and 1 at 3.97 to 4.13 Å). Se3 and Se6 have 3 Al at 2.43 to 2.49 Å and 1 Ba at 3.81 to 3.82 Å. Se5 has 2 Al at 2.37 and 2.38 Å (100° apart) and 1 Ba at 3.38 Å. Se7 has 2 Al at 2.38 and 2.40 Å (100° apart) and 2 Ba at 3.61 and 3.63 Å. The shortest Al–Al distance is 3.59 Å.", "Formation energy: −1.103 eV per atom, from bcc Ba (space group Im-3m), fcc Al (space group Fm-3m) and trigonal Se (space group P3_121).", "Magnetism: no moments survive from a start with parallel spins.", "Band gap (vdW-DF-cx): 2.45 eV, direct, at the zone-boundary point k = (0, 0.5, 0). Here k is in the reciprocal axes of the conventional cell."]}, "run_times": {"this_calculation": ["The learned potential PET-MAD, first guess at the structure, which DFT may not use (24 atoms): 9 s on 4 vCPUs (AMD EPYC).", "VASP, vdW-DF-cx single point, 2 runs (24 atoms): 84 s (8 k-points, spin-polarised, light settings) and 88 s (36 k-points) on 32 vCPUs (AMD EPYC).", "The learned potential PET-OMat, finite-difference Hessian to precondition DFT's relaxation (24 atoms): 13 s on 4 vCPUs (Intel Xeon).", "VASP, vdW-DF-cx relaxation (24 atoms, 8 k-points, 4 steps): 2.7 min on 32 vCPUs (AMD EPYC).", "VASP, vdW-DF-cx single point with band energies (24 atoms, 18 k-points, bands at 60 k-points): 2.8 min on 32 vCPUs (AMD EPYC).", "Together these used 4.5 vCPU-hours."]}}